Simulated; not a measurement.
{"formula": "Sc7Pd2Se2", "space_group": "Imm2", "property": "surface energy and work function", "of": {"face": "(0 1 0)", "terminations": ["ScSe2, with Sc at 1.70 Å beneath it as cut", "Sc, with Sc at 0.21 Å and Sc at 0.84 Å beneath it as cut"]}, "method": {"name": "r²SCAN on a slab", "program": "our DFT code", "known_error": "In our r²SCAN tests, work functions were 0.2 eV too low on average and up to 0.7 (37 faces of 16 crystals), and five elements' mean surface energies within 21% of measurement; compounds' are untested."}, "notes": ["The surface stress is rough: in our test on one face of a metal, it went from 0.8 to 1.9 N/m with the mesh and the thickness.", "The cut breaks 18.6 Sc–Se (2.77 to 2.83 Å), 15.5 Sc–Sc (3.31 to 3.43 Å) and 3.1 Sc–Pd (3.43 Å) bonds per nm², for the two new faces together.", "The slab's two sides differ, so its energy and stress are their means, and any pair of numbers is in the order of the terminations.", "The slab is bare and stoichiometric. A learned potential (PET-OMat) chose its cut and starting positions, from which r²SCAN relaxed it, with its middle held. A reconstruction may have been missed, and no other thickness was tried."], "structure": {"cell": {"a": 3.669, "b": 14.144, "c": 8.776}, "sites": [["Sc", "2a", 0, 0, 0], ["Sc", "4d", 0, 0.1206, 0.4053], ["Sc", "4d", 0, 0.3198, 0.6203], ["Sc", "4d", 0, 0.3645, 0.2527], ["Pd", "4d", 0, 0.238, 0.9253], ["Se", "2a", 0, 0, 0.6548], ["Se", "2b", 0, 0.5, 0.754]], "relaxed_in": "r²SCAN", "starting_structure": "a calculated one, made by putting other elements into a structure from the Materials Project or the Crystallography Open Database and relaxing it with the learned potential PET-OMat", "slab": {"atoms": 22, "thickness_A": 14.1, "surface_cell": {"a": 3.67, "b": 8.78, "gamma": 90.0}}}, "values": {"mean_surface_energy_J_per_m2": 1.06, "work_function_eV": [3.62, 3.48], "mean_tensile_surface_stress_averaged_over_directions_N_per_m": 0.7, "outer_atoms_move_out_from_slab_middle_A": [{"Se": {"least": -0.12, "greatest": 0.07}, "Sc": -0.31}, {"Sc": 0.03}]}, "ground_state": {"method": "r²SCAN", "program": "our DFT code", "energy_above_hull_meV_per_atom": 10, "magnetic_order": "none"}, "repeats": [{"of": "a slab", "report": ["VASP repeated this slab, with its atoms where our DFT code left them. Its figures, with our DFT code's in brackets, are: surface energy 1.06 J/m² (1.06 J/m²); surface stress 0.7 N/m (0.7 N/m); work function 3.62 and 3.48 eV (3.62 and 3.48 eV).", "Its runs were for 2 slabs together."]}], "notes_on_the_results": {"notes": ["Another cut of this face gives 1.03 J/m²."]}, "run_times": {"this_property": ["The learned potential PET-OMat, first guess at the structure, which DFT may not use (11 atoms): 12 s on 4 vCPUs (AMD EPYC).", "The learned potential PET-OMat, screening and relaxations of candidate slabs, 3 runs (at most 112 atoms): from 32 s (1 face) to 3.9 min (15 faces) on 16 vCPUs, summing to 5.3 min.", "Our DFT code, r²SCAN relaxation in a fixed cell, 4 runs (cell with vacuum): from 41 s (22 atoms, 50 k-points, 6 steps) to 3.1 min (66 atoms, 15 k-points, 5 steps) on 16 vCPUs, summing to 6.2 min.", "Our DFT code, r²SCAN single point, 8 runs: from 58 s (11 atoms, 945 k-points) to 5.3 min (22 atoms, 600 k-points) on 16 vCPUs, summing to 19 min.", "Together these used 8.3 vCPU-hours.", "These runs were for 4 cuts of its faces together."]}}